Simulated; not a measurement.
{"formula": "MnFe2Ti3(PO4)6", "space_group": "P1", "property": "effective masses", "method": {"name": "r²SCAN+U without spin–orbit coupling or phonons, as the bare bands' conductivity masses, averaged over each edge's carriers at 300 K", "program": "The DFT code and BoltzTraP2 26.3.1"}, "notes": ["A carrier's mass is the harmonic mean over directions.", "The distance to the next band is the least at one k-point, among the states within 0.1 eV of the edge.", "The moments are held in their order, which a real crystal may have lost at 300 K. Another order, even of nearly the same energy, can halve or double a heavy mass.", "Values are capped at 50 mₑ. A heavier mass is only rough, and the interpolation's noise can make it far too light.", "These masses can depend strongly on the U, and with the same U two codes differed by a quarter in one of our tests. Real carriers in such a crystal may hop as small polarons, which are left out.", "The remaining notes are on the crystal's structure and ground state.", "In our tests on oxides, the gap in r²SCAN with a U missed measured ones by 0.5 eV on average, and was about as often too wide as too narrow.", "r²SCAN+U can choose the wrong magnetic order, or give one to a crystal that really has none.", "With a U, an order of the d orbitals can distort a crystal far more than it really does."], "caution": "Some of these results are doubtful; see the notes after them.", "structure": {"cell": {"a": 8.443, "b": 8.518, "c": 8.519, "alpha": 60.83, "beta": 61.1, "gamma": 61.12}, "sites": [["Mn", "1a", 0, 0, 0], ["Fe", "1a", 0.1384, 0.1439, 0.1405], ["Fe", "1a", 0.6404, 0.6451, 0.6419], ["Ti", "1a", 0.2844, 0.289, 0.2864], ["Ti", "1a", 0.4973, 0.4993, 0.4972], ["Ti", "1a", 0.7876, 0.7932, 0.7908], ["P", "1a", 0.0966, 0.6831, 0.4006], ["P", "1a", 0.1943, 0.599, 0.8956], ["P", "1a", 0.3988, 0.1008, 0.6829], ["P", "1a", 0.5935, 0.8995, 0.1921], ["P", "1a", 0.6822, 0.4027, 0.0994], ["P", "1a", 0.8958, 0.195, 0.5958], ["O", "1a", 0.025, 0.6533, 0.8319], ["O", "1a", 0.0574, 0.2008, 0.4011], ["O", "1a", 0.1035, 0.8714, 0.2445], ["O", "1a", 0.1401, 0.5227, 0.334], ["O", "1a", 0.1754, 0.7481, 0.9524], ["O", "1a", 0.1972, 0.4049, 0.0576], ["O", "1a", 0.2433, 0.1036, 0.8718], ["O", "1a", 0.2477, 0.6152, 0.4907], ["O", "1a", 0.3337, 0.1437, 0.5209], ["O", "1a", 0.3907, 0.5661, 0.7348], ["O", "1a", 0.3976, 0.0605, 0.1962], ["O", "1a", 0.4862, 0.2529, 0.617], ["O", "1a", 0.5224, 0.3344, 0.1408], ["O", "1a", 0.5569, 0.9038, 0.7017], ["O", "1a", 0.5609, 0.7373, 0.3855], ["O", "1a", 0.6137, 0.489, 0.2516], ["O", "1a", 0.6483, 0.8374, 0.0233], ["O", "1a", 0.699, 0.5615, 0.9033], ["O", "1a", 0.7359, 0.3904, 0.5604], ["O", "1a", 0.7436, 0.9576, 0.1726], ["O", "1a", 0.8327, 0.0269, 0.6479], ["O", "1a", 0.8733, 0.2483, 0.1042], ["O", "1a", 0.8975, 0.7007, 0.5571], ["O", "1a", 0.9532, 0.173, 0.7465]], "relaxed_in": "r²SCAN+U (U = 1.7 eV on Mn, 2.5 eV on Fe and 1.4 eV on Ti)", "starting_structure": "a calculated one from the Materials Project"}, "values": {"electron_mass_mₑ": 44, "electron_masses_by_direction_mₑ": {"at 2° from [111]": 26, "at 21° from the normal to the ab plane": "over 50", "at 9° from [1−10]": "over 50"}, "electron_density_of_states_mass_mₑ": 13, "effective_density_of_conduction_states_at_300_K_per_cm3": 1.1e+21, "distance_to_the_next_conduction_band_of_its_spin_eV": 0.0, "hole_mass_mₑ": "over 50", "hole_masses_by_direction_mₑ": {"along [01−1]": 45, "at 20° from the normal to the bc plane": "over 50", "along [111]": "over 50"}, "hole_density_of_states_mass_mₑ": 15, "effective_density_of_valence_states_at_300_K_per_cm3": 1.5e+21, "distance_to_the_next_valence_band_of_its_spin_eV": 0.08}, "ground_state": {"method": "r²SCAN+U", "program": "dft", "energy_above_hull_meV_per_atom": 26, "magnetic_order": "antiferromagnetic"}, "notes_on_the_results": {"notes": ["Electrons: 25.9 mₑ at 2° from [111], 63 at 21° from the normal to the ab plane and 77 at 9° from [1−10], with a harmonic mean of 44.4. Their density-of-states mass, with all bands and valleys, is 12.6 mₑ. At the edge's own wavevector, the next band of its spin lies 0.08 eV higher. Among the states within 0.1 eV of the edge, that vertical distance falls to zero.", "Holes: 45.2 mₑ along [01−1], 1500 at 20° from the normal to the bc plane and 29000 along [111], with a harmonic mean of 130. Their density-of-states mass, with all bands and valleys, is 15.1 mₑ. At the edge's own wavevector, the next band of its spin lies 0.13 eV lower. Among the states within 0.1 eV of the edge, that vertical distance falls to about 0.08 eV.", "The gap of these bands, 1.16 eV, is well under HSE06's, 2.15, but HSE06 can overstate the gaps of such compounds, so either may be the nearer.", "The magnetic cell is twice as large as the crystal's primitive cell. That folds the bands, so the next band can be the same one, brought from another wavevector.", "The remaining notes are on the crystal's structure and ground state.", "The crystal's structure is within 0.1 Å of space group R3.", "The crystal's relaxation began in space group R3 with 36 atoms in the primitive cell, and didn't keep that symmetry."], "on_the_method": {"known_error": "We have no test on magnets or on bands as narrow as its electrons' and holes', whose masses depend strongly on the functional and the U, and whose real carriers often hop as small polarons."}}, "run_times": {"this_property": ["r²SCAN+U single point with band energies, 6 runs (72 atoms, 72 k-points, spin-polarised): from 4.5 min (bands at 38 k-points) to 15 min (bands at 160 k-points) on 16 vCPUs (AMD EPYC), summing to 62 min.", "BoltzTraP2, band interpolation and Boltzmann transport (72 atoms, 28 bands, 72 irreducible k-points): 5 s on 4 vCPUs (Intel Xeon).", "Together these used 17 vCPU-hours."]}}